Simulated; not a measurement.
{"series": "Permittivity and gap: Ruddlesden–Popper Sr₂TiO₄ with 2 La for Sr and 2 M for Ti in 4 formula units, in the lowest arrangement found, stress-free", "what_changes": "M", "about": "These values are gathered from the members' own records, and the series may have further members that aren't given here. A pair of members is compared in the methods that have both. The methods disagree on it if two put it in opposite orders, each by more than any stated margin, and it's otherwise too close to tell if one is within that margin. Signs are counted likewise. A percentage is null where the mean size is within the margin. Agreement between methods doesn't show that they're right.", "quantities": [{"quantity": "1000 over the mean static permittivity", "methods_and_checks": ["DFT in VASP at 0 K, in small ordered cells, from structures that the learned potential PET-MAD proposed. Each functional has its own relaxations. A ferroelectric cell's permittivity is that of one frozen domain. So a dopant or strain that makes it more polar can lower it here, and yet raise it at room temperature, by bringing the Curie point nearer. No such permittivity has a check against measurements. Of the checks against measurements that bear on such cells, r²SCAN+rVV10 passed 2 and missed 3, as the members' records say. It missed the check of changes with doping and alloying. A doped cell is one arrangement in one shape of cell, either of which can decide the sign of a change."], "members": [{"member": "Al", "note": "As the cell repeats, its added La and Al atoms form endless rows of sites under 4 Å apart.", "r²SCAN+rVV10": 41.6, "PBEsol": 33.9, "LDA": 39.3}, {"member": "Sc", "note": "As the cell repeats, its added La and Sc atoms form endless rows of sites under 4 Å apart. By formal charges, its ions' shifts give a polarisation in µC/cm² of 5.8 in r²SCAN+rVV10, 6.3 in PBEsol and 6 in the LDA.", "r²SCAN+rVV10": 38.7, "PBEsol": 37.4, "LDA": 39.7}], "agreement": {"margin": 0.5, "all methods": {"on_each_member's_sign": {"agree": 2, "disagree": 0}, "on_each_pair's_order": {"agree": 0, "disagree": 1}}, "PBEsol against r²SCAN+rVV10": {"on_each_member's_sign": {"agree": 2, "disagree": 0}, "on_each_pair's_order": {"agree": 0, "disagree": 1}, "mean_difference": -4.5, "mean_absolute_difference_as_percent_of_the_mean_size": 11.2, "mean_absolute_difference_in_changes_between_members_as_percent_of_their_mean_size": 220.7}, "LDA against r²SCAN+rVV10": {"on_each_member's_sign": {"agree": 2, "disagree": 0}, "on_each_pair's_order": {"agree": 0, "disagree": 0, "too_close_to_tell": 1}, "mean_difference": -0.65, "mean_absolute_difference_as_percent_of_the_mean_size": 4.1, "mean_absolute_difference_in_changes_between_members_as_percent_of_their_mean_size": 113.8}}}, {"quantity": "the permittivity between fields of ±1 MV/cm along the most polarisable axis", "methods_and_checks": ["DFT in VASP at 0 K, in small ordered cells, from structures that the learned potential PET-MAD proposed. Each functional has its own relaxations. Of the checks against measurements that bear on such cells, r²SCAN+rVV10 passed none and missed 1, as the members' records say. A doped cell is one arrangement in one shape of cell, either of which can decide the sign of a change."], "members": [{"member": "Al", "note": "As the cell repeats, its added La and Al atoms form endless rows of sites under 4 Å apart.", "r²SCAN+rVV10": 26.2, "PBEsol": 33.8, "LDA": 28.8}, {"member": "Sc", "note": "As the cell repeats, its added La and Sc atoms form endless rows of sites under 4 Å apart.", "r²SCAN+rVV10": 29.0, "PBEsol": 29.9, "LDA": 28.1}], "agreement": {"margin": 0.8, "all methods": {"on_each_member's_sign": {"agree": 2, "disagree": 0}, "on_each_pair's_order": {"agree": 0, "disagree": 1}}, "PBEsol against r²SCAN+rVV10": {"on_each_member's_sign": {"agree": 2, "disagree": 0}, "on_each_pair's_order": {"agree": 0, "disagree": 1}, "mean_difference": 4.25, "mean_absolute_difference_as_percent_of_the_mean_size": 15.4, "mean_absolute_difference_in_changes_between_members_as_percent_of_their_mean_size": 239.3}, "LDA against r²SCAN+rVV10": {"on_each_member's_sign": {"agree": 2, "disagree": 0}, "on_each_pair's_order": {"agree": 0, "disagree": 0, "too_close_to_tell": 1}, "mean_difference": 0.85, "mean_absolute_difference_as_percent_of_the_mean_size": 6.3, "mean_absolute_difference_in_changes_between_members_as_percent_of_their_mean_size": 125.0}}}, {"quantity": "the gap, in eV", "methods_and_checks": ["DFT in VASP at 0 K, in small ordered cells, from structures that the learned potential PET-MAD proposed. Each functional has its own relaxations, but for the hybrids and any G₀W₀, which are on the r²SCAN+rVV10 structures. Of the checks against measurements that bear on such cells, HSE06 passed 1 and missed none, as the members' records say. A doped cell is one arrangement in one shape of cell, either of which can decide the sign of a change."], "members": [{"member": "Al", "note": "As the cell repeats, its added La and Al atoms form endless rows of sites under 4 Å apart.", "r²SCAN+rVV10": 3.5, "PBEsol": 3.09, "LDA": 3.1, "HSE06": 4.75, "dielectric-dependent hybrid": 5.2}, {"member": "Sc", "note": "As the cell repeats, its added La and Sc atoms form endless rows of sites under 4 Å apart.", "r²SCAN+rVV10": 3.43, "PBEsol": 2.93, "LDA": 2.91, "HSE06": 4.64, "dielectric-dependent hybrid": 5.02}], "agreement": {"margin": 0.02, "all methods": {"on_each_member's_sign": {"agree": 2, "disagree": 0}, "on_each_pair's_order": {"agree": 1, "disagree": 0}}, "PBEsol against r²SCAN+rVV10": {"on_each_member's_sign": {"agree": 2, "disagree": 0}, "on_each_pair's_order": {"agree": 1, "disagree": 0}, "mean_difference": -0.455, "mean_absolute_difference_as_percent_of_the_mean_size": 13.1, "mean_absolute_difference_in_changes_between_members_as_percent_of_their_mean_size": 128.6}, "LDA against r²SCAN+rVV10": {"on_each_member's_sign": {"agree": 2, "disagree": 0}, "on_each_pair's_order": {"agree": 1, "disagree": 0}, "mean_difference": -0.46, "mean_absolute_difference_as_percent_of_the_mean_size": 13.3, "mean_absolute_difference_in_changes_between_members_as_percent_of_their_mean_size": 171.4}, "HSE06 against r²SCAN+rVV10": {"on_each_member's_sign": {"agree": 2, "disagree": 0}, "on_each_pair's_order": {"agree": 1, "disagree": 0}, "mean_difference": 1.23, "mean_absolute_difference_as_percent_of_the_mean_size": 35.5, "mean_absolute_difference_in_changes_between_members_as_percent_of_their_mean_size": 57.1}, "dielectric-dependent hybrid against r²SCAN+rVV10": {"on_each_member's_sign": {"agree": 2, "disagree": 0}, "on_each_pair's_order": {"agree": 1, "disagree": 0}, "mean_difference": 1.64, "mean_absolute_difference_as_percent_of_the_mean_size": 47.5, "mean_absolute_difference_in_changes_between_members_as_percent_of_their_mean_size": 157.1}}}]}